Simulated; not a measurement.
{"property": "migration barrier, by several methods", "host": "SiO2", "host_structure": "α-quartz", "defect": "interstitial Fe", "charge": 1, "unpaired_electrons": 3, "definition": "The highest point of the lowest path that was found on which the guest can travel without end in at least one direction, counted from the defect's lowest form (a form is a relaxed local minimum), at a fixed charge and spin. As for diffusion in equilibrium, the path needn't pass through that form, though a guest that starts there has to get out of it first. The guest may take a host atom's site while that atom stays beside it (within 3.3 Å for the lowest form, unless the path has a lower one, and about 4.7 Å on the way, or 0.3 Å more in the larger cell). It leaves out the energy to form the defect, and any trapping at others. That path is r²SCAN's, for travel along [0 0 1]. A rough first look in r²SCAN tried the charges +3, +2, +1 and 0. This one was taken as the lowest of those over part of the gap. It needn't be the stable one at a given Fermi level.", "in_every_method": "The structures are r²SCAN's, in fixed supercells on the host's r²SCAN lattice, and the other methods' values are at those. A method shares the doubts of those that it builds on. There is no zero-point, thermal or spin–orbit term, and the two functionals have no added dispersion term. The number of unpaired electrons is held. A charged cell has a uniform background, and no correction, which would nearly cancel in a barrier.", "check_against_measurements": "The only measured barriers of interstitials in oxides were of H, Li and He in TiO₂, SnO₂ and In₂O₃. The methods agreed far better with each other than with those. The search can miss a lower form or path, which no later method would mend, and a measured barrier can include trapping or be along a harder direction.", "methods": [{"method": "r²SCAN", "program": "dft", "how": "Plane-wave PAW DFT, on the host's r²SCAN lattice, with the supercell fixed and all atoms free. Forms were relaxed from many starts and joined by climbing-image elastic bands, in r²SCAN at 420 eV, in 72 sites with one mean-value k-point. The search then went on from its low forms and hops in 243 sites with the Γ point. In all it took 70 relaxations and 32 bands in r²SCAN. r²SCAN's barrier is from single points on the deciding structures, at 520 eV with one mean-value k-point. Those runs were made earlier, and aren't among the times below.", "known_error": "It missed 5 measured barriers in oxides by 0.42 eV on average (at worst 1.16 too low).", "barrier_eV": 0.17}, {"method": "HSE06", "program": "dft", "how": "r²SCAN's value, plus the change from r²SCAN to HSE06 in self-consistent single points, in 72 sites at 520 eV with one mean-value k-point.", "known_error": "It missed 5 measured barriers in oxides by 0.44 eV on average (at worst 1.17 too low).", "barrier_eV": 0.13}, {"method": "RPA+ on r²SCAN's orbitals", "program": "dft", "how": "r²SCAN's value, plus the change from r²SCAN to exact exchange with random-phase correlation and a local short-range correction, evaluated once on r²SCAN's orbitals. That is for the whole cell of 72 sites at 500 eV, without the cores' correlation, at the one k-point (½, ½, 0).", "known_error": "It missed 5 measured barriers in oxides by 0.47 eV on average (at worst 1.16 too low). Another k-point moved its change by up to 0.24 eV in a test with a small gap, and by 0.03 or less in four others.", "barrier_eV": 0.16, "each_run_with_its_scf": ["9.1 minutes on 32 vCPUs, with 18 GiB", "10.2 minutes on 32 vCPUs, with 19 GiB"]}, {"method": "RPA+ on HSE06's orbitals", "program": "dft", "how": "HSE06's value, plus the change from HSE06 to exact exchange with random-phase correlation and a local short-range correction, evaluated once on HSE06's orbitals. That is for the whole cell of 72 sites at 500 eV, without the cores' correlation, at the one k-point (½, ½, 0).", "known_error": "It missed 5 measured barriers in oxides by 0.47 eV on average (at worst 1.16 too low). Other k-points moved its change by up to 0.05 eV in five hops in Si and Ge.", "barrier_eV": 0.16, "each_run_with_its_scf": ["9.4 minutes on 32 vCPUs, with 23 GiB", "13.4 minutes on 32 vCPUs, with 23 GiB"]}, {"method": "CCSD(T) embedded in RPA+", "program": "dft", "how": "The value in RPA+ on HSE06's orbitals, plus the change when coupled cluster with singles, doubles and perturbative triples replaces it for 47 electrons on and around 1 Fe and 4 O, in the same cell and at the same k-point. It keeps about 8 to 11 virtual natural orbitals for each occupied one, with an MP2 correction for more. The rest of the crystal stays in RPA+.", "known_error": "It missed 5 measured barriers in oxides by 0.46 eV on average (at worst 1.13 too low). A larger region or more virtual orbitals moved it by up to 0.03 eV in five simple closed-shell hops.", "doubts": ["Some of these results are doubtful; see the notes after them."], "barrier_eV": 0.2, "each_run_with_its_scf_and_rpa": ["39.5 minutes on 32 vCPUs, with 43 GiB", "41.2 minutes on 32 vCPUs, with 41 GiB"], "notes_on_the_results": {"doubts": ["The program warned of embedding_open_shell_cut, as given below."]}}], "warnings_in_those_runs": {"correlation_precision": "With these settings, the correlated method runs partly below double precision.", "embedding_open_shell_cut": "Energy differences, such as spin gaps, can be wrong by several tenths of an eV."}, "structures": {"about": "r²SCAN's places in the smaller cell, in Å, of the atoms near the change, at the minimum and then at the saddle, where like atoms are paired by nearness. The saddle needn't lie beside the minimum, so the arrows needn't show a single hop, and an atom's periodic image may be nearer to the guest than the place that is shown. A star marks CCSD(T)'s region.", "unit_cell_ang": [[4.921, 0.0, 0.0], [-2.46, 4.262, 0.0], [0.0, 0.0, 5.416]], "supercell_ang": [[9.842, 0.0, 0.0], [-4.921, 8.523, 0.0], [0.0, 0.0, 10.833]], "atoms": ["Fe* 0.00 0.00 0.00 → 0.02 -0.12 0.88", "O* 0.27 1.79 1.09 → 0.22 1.91 1.18", "O* 0.09 -2.01 0.64 → 0.22 -2.16 0.61", "O* -1.78 -0.93 -0.67 → -1.66 -0.85 -0.59", "O* 1.41 1.12 -1.11 → 1.24 1.01 -1.06", "O -1.64 0.47 2.38 → -1.66 0.59 2.38", "O 1.24 -1.27 2.90 → 1.24 -1.26 2.85", "Si 1.36 2.36 -0.01 → 1.29 2.28 -0.03", "Si -1.37 -2.37 -0.01 → -1.28 -2.33 -0.04", "Si -1.22 1.92 1.80 → -1.28 2.08 1.83", "Si 1.19 -2.44 1.80 → 1.29 -2.53 1.82", "Si 2.27 -0.10 -1.82 → 2.17 -0.13 -1.77", "O 1.23 -1.19 -2.41 → 1.19 -1.26 -2.38", "Si -2.71 -0.19 -1.82 → -2.61 -0.17 -1.76"]}, "run_times": ["r²SCAN single point, in the DFT code, 2 runs (73 atoms): 14 to 20 s each on 16 vCPUs (AMD EPYC).", "HSE06 single point, in the DFT code, 2 runs (73 atoms): 68 to 99 s each on 16 vCPUs (AMD EPYC).", "RPA+ single point on r²SCAN's orbitals, in the DFT code, 2 runs (73 atoms): 544 to 612 s each on 32 vCPUs (AMD EPYC).", "RPA+ single point on HSE06's orbitals, in the DFT code, 2 runs (73 atoms): 568 to 805 s each on 32 vCPUs (AMD EPYC).", "CCSD(T) within RPA+ single point on HSE06's orbitals, in the DFT code, 2 runs (73 atoms): 2,371 to 2,472 s each on 32 vCPUs (AMD EPYC)."]}